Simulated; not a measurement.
{"formula": "AgBi2InSe5", "space_group": "Cmc2_1", "property": "relaxed structure and formation energy", "method": {"name": "r²SCAN+rVV10", "program": "dft"}, "notes": ["A learned potential took the relaxation's first steps, and DFT finished it. No distortion of lower symmetry was looked for, except any that an order of spins or orbitals brings, so the crystal may be unstable against one.", "The values with spin–orbit coupling rest on a further run, with no atom moved. All the others leave it out. In our tests on four compounds of Pb, formation energies lay 0.12 eV per atom below measured enthalpies on average without the coupling, and 0.03 below with it.", "The hull is built from a list of measured and predicted phases of these elements, in the same method. Most of those were relaxed by a learned potential and then loosely by DFT, which in a few left the potential's cell as it was.", "In our tests the cohesive energies of 22 transition metals missed by 0.4 eV per atom on average, and a compound carries its elements' errors in proportion.", "Without spin–orbit coupling, which lowers free atoms of Tl, Pb, Bi and Po, the cohesive energy is too high.", "A label such as Bi1 counts that element's sites, in the structure's order.", "Our list of phases has no other structure of this formula, so none was compared.", "Its band edges weren't searched for again with spin–orbit coupling, so its gap with that may be too wide. Its two gaps alone don't show whether spin–orbit coupling has inverted the bands.", "r²SCAN+rVV10 puts Cu's and Ag's filled d levels too high, so such a compound's gap is typically 0.6 to 1.1 eV too narrow, and can close.", "With spin–orbit coupling a gap in r²SCAN+rVV10 is usually too narrow, unless the bands are inverted, so it needn't be nearer the real one than the gap without."], "values": {"formation_energy_eV_per_atom": -0.409, "energy_above_hull_meV_per_atom": 56, "cohesive_energy_eV_per_atom": 3.12, "band_gap_eV": 0.93, "gap_is_direct": true, "least_direct_gap_eV": 0.93, "density_g_per_cm3": 7.03, "volume_Å3_per_atom": 27.16, "magnetic_order": "none", "formation_energy_with_spin_orbit_eV_per_atom": -0.358, "band_gap_with_spin_orbit_eV": 0.64, "least_direct_gap_with_spin_orbit_eV": 0.64, "dimensions_of_bonding": 3, "is_polar": true, "nearest_neighbours_Å": {"Ag–Se": 2.6, "In–Se": 2.68, "Bi–Se": 2.71}, "neighbours": {"Ag": "4 Se (1 at 2.60, 1 at 2.61 and 2 at 2.62 Å) [AgSe₄ tetrahedron, angles 102 to 122°]", "Bi1": "7 Se (3 at 2.71 to 2.83 and 4 at 3.19 to 3.51 Å)", "Bi2": "5 Se (1 at 2.72, 2 at 2.79 and 2 at 3.11 Å) [1 more Se at 3.69 Å]", "In": "6 Se at 2.68 to 2.90 Å [InSe₆ octahedron, angles 79 to 106°]", "Se1": "1 Ag at 2.60 Å and 4 Bi (2 at 2.79 and 2 at 3.51 Å)", "Se2": "1 Ag at 2.61 Å, 2 Bi at 2.83 Å and 1 In at 2.84 Å", "Se3": "3 Bi (1 at 2.71 and 2 at 3.11 Å) and 2 In at 2.90 Å", "Se4": "2 In at 2.70 Å (98° apart) and 2 Bi at 3.19 Å", "Se5": "2 Ag at 2.62 Å, 1 In at 2.68 Å and 1 Bi at 2.72 Å"}, "shortest_distances_of_other_pairs_Å": {"Bi–In": 3.87, "Ag–Bi": 3.92}, "lowest_mixture_of_other_formulas": [{"formula": "Bi2Se3", "space_group": "R-3m", "share_of_atoms": 0.556, "formation_energy_eV_per_atom": -0.439, "structure_is_from": "the Materials Project"}, {"formula": "AgInSe2", "space_group": "I-42d", "share_of_atoms": 0.444, "formation_energy_eV_per_atom": -0.499, "structure_is_from": "the Materials Project"}], "energy_above_that_mixture_meV_per_atom": 56}, "structure": {"cell": {"a": 4.071, "b": 18.286, "c": 13.137}, "sites": [["Ag", "4a", 0, 0.015, 0], ["Bi", "4a", 0, 0.3462, 0.2749], ["Bi", "4a", 0, 0.4066, 0.7305], ["In", "4a", 0, 0.2965, 0.9818], ["Se", "4a", 0, 0.0082, 0.6953], ["Se", "4a", 0, 0.1469, 0.9242], ["Se", "4a", 0, 0.2026, 0.3248], ["Se", "4a", 0, 0.2227, 0.6145], ["Se", "4a", 0, 0.4387, 0.9327]], "relaxed_in": "r²SCAN+rVV10", "before_relaxation": {"source": "a calculated one from the Alexandria database", "space_group": "Cmc2_1", "cell": {"a": 4.139, "b": 18.392, "c": 13.521}, "sites": [["Ag", "4a", 0, 0.0135, 0], ["Bi", "4a", 0, 0.3457, 0.2689], ["Bi", "4a", 0, 0.4041, 0.7359], ["In", "4a", 0, 0.2925, 0.9819], ["Se", "4a", 0, 0.0046, 0.693], ["Se", "4a", 0, 0.1438, 0.9143], ["Se", "4a", 0, 0.2032, 0.3259], ["Se", "4a", 0, 0.2277, 0.6127], ["Se", "4a", 0, 0.4363, 0.935]]}}, "notes_on_the_results": {"notes": ["Through its 4 Se, Ag shares corners with 2 Ag (Ag–Se–Ag 102°), 8 Bi and 3 In. Through its 7 Se, Bi1 shares faces with 2 Bi, edges with 1 Bi and 3 In, and corners with 4 Ag, 4 Bi and 2 In. Through its 5 Se, Bi2 shares a face with 1 In, edges with 3 Bi, and corners with 4 Ag, 4 Bi (Bi–Se–Bi 122 to 151°) and 2 In. Through its 6 Se, In shares a face with 1 Bi, edges with 3 Bi and 2 In, and corners with 3 Ag and 4 Bi.", "The formation energy is relative to fcc Ag, rhombohedral Bi, fcc In and trigonal Se.", "No moments survive from a start with parallel spins.", "The band gap is direct, at Γ."], "on_the_method": {"known_error": "On compounds with a large volume per atom in our tests, it missed measured formation enthalpies by 0.06 eV per atom and volumes by 1.7% on average. Its competing phases and elements may have used any of our builds. Put on one zero, their energies agreed within 0.13 meV per atom in nine of ten, but about one magnetic run in fifty ended in another state."}}, "run_times": {"relaxation_and_ground_state": ["The learned potential PET-MAD, first guess at the structure, which DFT may not use (18 atoms): 19 s on 4 vCPUs (AMD EPYC).", "r²SCAN+rVV10 single point, 2 runs (18 atoms): 19 s (24 k-points) and 37 s (20 k-points, spin-polarised) on 4 vCPUs (AMD EPYC).", "r²SCAN+rVV10 single point (18 atoms, 80 k-points): 16 s on 16 vCPUs (AMD EPYC).", "r²SCAN+rVV10 relaxation (18 atoms, 81 k-points, 8 steps): 46 s on 16 vCPUs (AMD EPYC).", "r²SCAN+rVV10 single point with band energies, 2 runs (18 atoms, 80 k-points): 15 s (bands at 4 k-points) and 38 s (bands at 69 k-points) on 16 vCPUs (AMD EPYC).", "r²SCAN+rVV10+SOC single point with band energies (18 atoms, 24 k-points, bands at 7 k-points): 35 s on 16 vCPUs (AMD EPYC).", "Together these used 45 vCPU-minutes."]}}